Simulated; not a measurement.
{"formula": "LaAl", "space_group": "Cmcm", "property": "plasma frequency and Fermi velocity", "method": {"name": "r²SCAN", "program": "The DFT code and BoltzTraP2 26.3.1", "known_error": "In our tests on 28 metals, its plasma frequencies missed the measured ones by 13% in the median and were mostly too high, most of all in the magnets Fe and FeSn, at 1.7 and 2.6 times the measured."}, "notes": ["BoltzTraP2 interpolated the bands from 2974 irreducible k-points. The sums over the Fermi surface are at 300 K, without spin–orbit coupling. The plasma frequency is Drude's, unscreened. All electrons are taken to have one mean free path λ, which isn't calculated. Correlations that make electrons heavier are left out."], "values": {"plasma_frequency_eV": 2.52, "rms_fermi_velocity_1e5_m_per_s": 4.38, "resistivity_times_mean_free_path_1e-16_ohm_m2": 35.6, "lowest_plasma_frequency_eV": 1.92, "highest_plasma_frequency_eV": 2.99, "resistivity_times_mean_free_path_along_best_axis_1e-16_ohm_m2": 26.0, "resistivity_times_mean_free_path_along_worst_axis_1e-16_ohm_m2": 55.3}, "structure": {"cell": {"a": 9.473, "b": 7.794, "c": 5.757}, "sites": [["La", "8g", 0.1768, 0.3374, 0.25], ["Al", "4a", 0, 0, 0], ["Al", "4c", 0, 0.6991, 0.25]], "relaxed_in": "r²SCAN", "starting_structure": "a calculated one from the Materials Project"}, "ground_state": {"method": "r²SCAN", "program": "dft", "energy_above_hull_meV_per_atom": 0, "magnetic_order": "none"}, "notes_on_the_results": {"notes": ["The plasma frequency is 2.99 eV along c, 2.53 along b and 1.92 along a, with a root mean square of 2.52.", "The resistivity times λ is 26.0 × 10⁻¹⁶ Ω m² along c, 36.1 along b and 55.3 along a, with a harmonic mean of 35.6."]}, "run_times": {"this_property": ["r²SCAN single point with band energies (8 atoms, 200 k-points, bands at 75 k-points): 9 s on 4 vCPUs (AMD EPYC).", "r²SCAN single point with band energies, 9 runs (8 atoms, 200 k-points): from 5 s (bands at 175 k-points) to 50 s (bands at 1,487 k-points) on 16 vCPUs, summing to 3.2 min.", "BoltzTraP2, band interpolation and Boltzmann transport, 5 runs (8 atoms): from 2 s (7 bands, 75 irreducible k-points) to 35 s (8 bands, 2,974 irreducible k-points) on 4 vCPUs (AMD EPYC), summing to 47 s.", "Together these used 55 vCPU-minutes."]}}